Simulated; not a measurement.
{"fragment": "cyclo[CH2CH2CH2CH2CH2CH]", "formula": "C6H11", "face": "Rh(211)", "about": "Part of a network of reactions for the thermal atomic layer deposition of Rh on itself. The slab was cut from the crystal at rev-vdW-DF2's lattice (a = 3.811 Å), and is 8.4 Å thick, with its lowest 50% of atoms held. It has (111) terraces three atoms wide, between (100) steps. In rev-vdW-DF2's tests of this slab with Cl, CO and an adatom, a finer k-mesh than the energies' moved an energy of adsorption by up to 0.02 eV (1.3%), a wider cell (where the site was the same) by 0.006 eV (0.4%), and more held layers by 0.03 eV (1.7%), where the percentages are of those energies' mean size. The clean slab has no moment in rev-vdW-DF2, but r²SCAN+rVV10 has a magnetic state that is 2 meV an atom lower, which isn't used.", "method": "Plane-wave PAW DFT. rev-vdW-DF2 made the structures and vibrations, from starts that learned potentials proposed, and r²SCAN+rVV10, optB88-vdW and RPBE are single points on those structures. optB88-vdW is close kin to rev-vdW-DF2, so their agreement shows little, and RPBE has no dispersion, so it binds large fragments too weakly. A star marks what is adsorbed. Each fragment is alone in its cell on a clean face, where a film that grows is crowded and rough. Energies are electronic, with no zero-point energy unless they say so. The slab is Rh72, with its lowest 36 atoms held, in a cell of 1.07 nm² by 25 Å, with a dipole correction. Its k-mesh is 2×2 shifted for structures and 3×3 for energies, which are extrapolated from a Gaussian smearing of 0.2 eV. Each energy had a search for lower electronic states. rev-vdW-DF2's also tested for a magnet, and the other methods have spin only where it found one. Free molecules and solids were relaxed in rev-vdW-DF2 too, in cells and meshes of their own, and each method has one cutoff for them and the slab. Atoms count as bonded within 1.22 times the sum of their covalent radii plus 0.1 Å, and hollows of different stacking aren't told apart. Wavenumbers are with the slab held still, so by the reduced mass the stretch of a bond to one of its atoms is too low, by up to about half where that atom is much the lighter.", "search": "The learned potential PET-MAD relaxed 112 starts, which were made by docking it at random sites. It then tried 96 changes to the lowest. Another learned potential relaxed 144 more starts. DFT relaxed 5 of the proposed structures.", "known_errors": ["Against 9 binding energies of H, O and small molecules on Ru, Rh and Ir, derived from measurements, the mean absolute error was 0.33 eV (29% of the mean size) in rev-vdW-DF2, 0.49 (43%) in r²SCAN+rVV10, 0.33 (29%) in optB88-vdW and 0.29 (25%) in RPBE. In rev-vdW-DF2, all of them were too strong. RPBE's error is mostly that of NH₃ and two alkanes, which it binds too weakly or not at all. In rev-vdW-DF2, 7 differences between them of over 0.2 eV (0.61 on average) were 25% off, and 100% had the right sign. So rev-vdW-DF2 missed our pass mark (0.2 eV and 25%, with differences under 50% off and 85% right in sign). Trends between faces are barely tested. No measured case had a halogen, a precursor or a large ligand, or was on Mo or a compound.", "A random 75 early fragments were searched again, about three times as hard and from another seed. In rev-vdW-DF2 that found a state over 0.1 eV lower (3% of a mean formation energy) in 6 of them, by at most 0.8 eV. The larger ones among them had had about 50 to 65 starts on PET-MAD, where later ones have 112."], "first_starts_that_became_something_else_on_PET-MAD": {"cyclo[CH2CH2CH2CH2CHCH]* + H*": 3}, "formation_energy_eV": {"reaction": "6 CH4(g) → cyclo[CH2CH2CH2CH2CH2CH]* + 6.5 H2(g)", "rev-vdW-DF2": 3.41, "r²SCAN+rVV10": 3.73, "optB88-vdW": 3.38, "RPBE": 5.45, "range": "2.07 eV, 52% of their mean size (0.35 eV without RPBE)", "signs": "agree"}, "in_rev-vdW-DF2": {"bonded": "C to 2 Rh; H to 1 Rh", "bonds_to_the_slab_Å": {"C1–Rh(s)": [2.09, 2.47], "H2–Rh(s)": [1.88]}, "own_bonds_Å": {"C1–H2": 1.17, "C1–C3": 1.53, "C3–C6": 1.54, "C6–C9": 1.53, "C9–C12": 1.53, "C1–C15": 1.53, "C12–C15": 1.53}, "bader_charge_e": -0.1, "bader_charges_e": {"C1": -0.15, "C3": 0.04, "C6": 0.04, "C9": 0.05, "C12": 0.04, "C15": 0.04}, "work_function_eV": {"clean": 5.15, "with_it": 4.55}, "d_band_centre_of_the_bonded_atoms_when_clean_eV": -1.6, "largest_move_of_a_slab_atom_Å": 0.06, "wavenumbers_cm-1": "42 50 67 90 147 197 268 332 417 438 447 573 752 780 821 829 842 888 954 971 1008 1045 1060 1068 1090 1181 1197 1230 1239 1265 1287 1306 1322 1330 1350 1395 1400 1411 1419 1436 2210 2726 2855 2860 2868 2907 2916 2955 2959 2961 2964", "poses_and_their_eV_above_it_on_the_structures_mesh": [["C to 2 Rh; H to 1 Rh", 0.0], ["C to 1 Rh", 0.04], ["C to 2 Rh; H to 1 Rh (×2); C to 1 Rh", 0.08]], "structure_Å": "C1 0.00 0.00 1.82; H2 -1.04 0.54 1.84; C3 -0.15 -1.15 2.82; H4 -0.59 -0.75 3.76; H5 -0.86 -1.91 2.45; C6 1.20 -1.79 3.16; H7 1.06 -2.59 3.92; H8 1.60 -2.30 2.25; C9 2.22 -0.76 3.63; H10 1.88 -0.33 4.60; H11 3.19 -1.24 3.83; C12 2.38 0.37 2.62; H13 2.83 -0.03 1.68; H14 3.08 1.14 2.99; C15 1.04 1.02 2.28; H16 1.16 1.81 1.52; H17 0.64 1.53 3.19; Rh(s) -1.53 0.74 0.03; Rh(s) 0.51 -0.95 0.03"}, "run_times": ["a search for a fragment's poses with the learned potential PET-MAD (89 atoms): 691 s on 16 vCPUs (AMD EPYC).", "relaxations with a learned potential, and not DFT (89 atoms): 24 s on one shared H100.", "rev-vdW-DF2 relaxation of a slab, 6 runs (72 to 89 atoms): 34 to 628 s each on 16 vCPUs (AMD EPYC, Intel Xeon).", "rev-vdW-DF2 single point on a slab, with a search for lower electronic states, 4 runs (72 to 89 atoms): 25 to 980 s each on 16 vCPUs (AMD EPYC, Intel Xeon).", "r²SCAN+rVV10 single point on a slab, with a search for lower electronic states, 2 runs (72 to 89 atoms): 122 to 200 s each on 16 vCPUs (AMD EPYC).", "optB88-vdW single point on a slab, with a search for lower electronic states, 2 runs (72 to 89 atoms): 38 to 228 s each on 16 vCPUs (AMD EPYC, Intel Xeon).", "RPBE single point on a slab, with a search for lower electronic states, 2 runs (72 to 89 atoms): 29 to 37 s each on 16 vCPUs (AMD EPYC).", "rev-vdW-DF2 force constants of an adsorbate by finite differences in the DFT code, 3 runs (89 atoms): 605 to 929 s each on 16 vCPUs (AMD EPYC, Intel Xeon)."]}